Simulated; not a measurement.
{"formula": "Gd3BiO4Cl4", "space_group": "Amm2", "property": "effective masses", "method": {"name": "r²SCAN without spin–orbit coupling or phonons, as the bare bands' conductivity masses, averaged over each edge's carriers at 300 K", "program": "The DFT code and BoltzTraP2 26.3.1"}, "notes": ["A carrier's mass is the harmonic mean over directions.", "The distance to the next band is the least at one k-point, among the states within 0.1 eV of the edge.", "A density-of-states mass is that of one band with both spins which would hold as many carriers.", "Spin–orbit coupling on its heavy atoms can change the masses markedly.", "The moments are held in their order, which a real crystal may have lost at 300 K. Another order, even of nearly the same energy, can halve or double a heavy mass.", "Values are capped at 50 mₑ. A heavier mass is only rough, and the interpolation's noise can make it far too light.", "Coordinates of k are in the reciprocal axes of the conventional cell.", "The remaining notes are on the crystal's structure and ground state.", "With spin–orbit coupling a gap in r²SCAN is usually too narrow, so it needn't be nearer the real one than the gap without.", "r²SCAN can choose the wrong magnetic order, or give one to a crystal that really has none."], "caution": "Some of these results are doubtful; see the notes after them.", "structure": {"cell": {"a": 3.901, "b": 7.824, "c": 14.085}, "sites": [["Gd", "2a", 0, 0, 0], ["Gd", "4e", 0.5, 0.2464, 0.1716], ["Bi", "2a", 0, 0, 0.5052], ["O", "2b", 0.5, 0, 0.0863], ["O", "2b", 0.5, 0, 0.5864], ["O", "4d", 0, 0.247, 0.5859], ["Cl", "2a", 0, 0, 0.2617], ["Cl", "2a", 0, 0, 0.7606], ["Cl", "4e", 0.5, 0.2314, 0.8997]], "relaxed_in": "r²SCAN", "starting_structure": "a calculated one, made by putting other elements into a structure from the Materials Project or the Crystallography Open Database and relaxing it with the learned potential PET-OMat"}, "values": {"electron_mass_mₑ": 5.3, "electron_masses_by_direction_mₑ": {"along a": 3.4, "along b": 3.9, "along c": "over 50"}, "electron_density_of_states_mass_mₑ": 3.3, "effective_density_of_conduction_states_at_300_K_per_cm3": 1.5e+20, "conduction_bottom_at": "Γ", "distance_to_the_next_conduction_band_of_its_spin_eV": 0.07, "distance_to_the_conduction_bottom_of_the_other_spin_eV": 0.24, "hole_mass_mₑ": 1.6, "hole_masses_by_direction_mₑ": {"along c": 1.2, "along a": 1.2, "along b": 3.9}, "hole_density_of_states_mass_mₑ": 0.99, "effective_density_of_valence_states_at_300_K_per_cm3": 2.5e+19, "valence_top_at": "zone-boundary point k = (0, 0, 1)", "distance_to_the_next_valence_band_of_its_spin_eV": 0.4, "distance_to_the_valence_top_of_the_other_spin_eV": 0.09}, "ground_state": {"method": "r²SCAN", "program": "dft", "energy_above_hull_meV_per_atom": 0, "magnetic_order": "ferrimagnetic", "kind_of_order_is_decided_in_this_method": false}, "notes_on_the_results": {"notes": ["Electrons, whose edge lies at Γ: 3.38 mₑ along a, 3.89 along b and 63 along c, with a harmonic mean of 5.27. Their density-of-states mass, that of one band with both spins which would hold as many carriers as all their valleys do, is 3.28 mₑ. At the edge's own wavevector, the next band of its spin lies 0.21 eV higher. Among the states within 0.1 eV of the edge, that vertical distance falls to about 0.07 eV. The other spin's edge lies about 0.24 eV higher.", "HSE06 puts the conduction bottom at zone-boundary point k = (0, 0.5, 0.5), so the electrons' masses may differ from these.", "The conduction bottom may be gadolinium's empty 4f level, as it chiefly was in 13 of the 29 crystals with Gd and a gap over 4 eV whose edges we analysed. The electrons' masses then depend strongly on where that level falls, and in one repeat a second code's was nearly three times as heavy.", "The remaining notes are on the crystal's structure and ground state.", "The magnetic order is undecided, since the lowest states are too close to rank with confidence.", "Without spin–orbit coupling, a wide gap in r²SCAN of an oxide of Bi is typically within about 10% of the measured edge of absorption."], "on_the_method": {"known_error": "We have no test on magnets or on bands as narrow as its electrons', whose masses depend strongly on the functional, and whose real carriers often hop as small polarons."}}, "run_times": {"this_property": ["r²SCAN single point with band energies, 5 runs (12 atoms, 168 k-points, spin-polarised): from 13 s (bands at 61 k-points) to 68 s (bands at 320 k-points) on 16 vCPUs, summing to 3.3 min.", "BoltzTraP2, band interpolation and Boltzmann transport (12 atoms, 27 bands, 236 irreducible k-points): 14 s on 4 vCPUs (Intel Xeon).", "Together these used 53 vCPU-minutes."]}}